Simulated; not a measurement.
{"formula": "LiHgBi", "space_group": "F-43m", "property": "relaxed structure and formation energy", "method": {"name": "r²SCAN+rVV10", "program": "our DFT code"}, "notes": ["A learned potential took the relaxation's first steps, and DFT finished it. No distortion of lower symmetry was looked for, except any that an order of spins or orbitals brings, so the crystal may be unstable against one.", "The values with spin–orbit coupling rest on a further run, with no atom moved. All the others leave it out. In our tests on six compounds, our DFT code and VASP differed by 0.01 eV per atom on average in the coupling's effect on the formation energy.", "The hull is built from a list of measured and predicted phases of these elements, in the same method. Most of those were relaxed by a learned potential and then loosely by DFT, which in a few left the potential's cell as it was.", "Without spin–orbit coupling, which lowers free atoms of Tl, Pb, Bi and Po, the cohesive energy is too high.", "The states at the Fermi level are averaged over about 0.1 eV.", "The formation energy is relative to bcc Li, solid Hg and rhombohedral Bi.", "Our list of phases has no other structure of this formula, so none was compared."], "structure": {"cell": {"a": 6.776}, "sites": [["Li", "4a", 0, 0, 0], ["Hg", "4c", 0.25, 0.25, 0.25], ["Bi", "4b", 0.5, 0.5, 0.5]], "relaxed_in": "r²SCAN+rVV10", "before_relaxation": {"source": "a calculated one from the Open Quantum Materials Database", "space_group": "F-43m", "cell": {"a": 6.871}, "sites": [["Li", "4a", 0, 0, 0], ["Hg", "4c", 0.25, 0.25, 0.25], ["Bi", "4b", 0.5, 0.5, 0.5]]}}, "values": {"formation_energy_eV_per_atom": -0.256, "energy_above_hull_meV_per_atom": 26, "cohesive_energy_eV_per_atom": 1.89, "band_gap_eV": 0.0, "states_at_fermi_level_per_eV_per_atom": 0.12, "unenhanced_sommerfeld_coefficient_mJ_per_K2_per_mol_of_atoms": 0.28, "density_g_per_cm3": 8.89, "volume_Å3_per_atom": 25.93, "magnetic_order": "none", "formation_energy_with_spin_orbit_eV_per_atom": -0.292, "band_gap_with_spin_orbit_eV": 0.0, "states_at_fermi_level_with_spin_orbit_per_eV_per_atom": 0.09, "dimensions_of_bonding": 3, "is_polar": false, "nearest_neighbours_Å": {"Hg–Bi": 2.93, "Li–Hg": 2.93}, "neighbours": {"Li": "4 Hg at 2.93 Å and 6 Bi at 3.39 Å", "Hg": "4 Bi at 2.93 Å and 4 Li at 2.93 Å", "Bi": "4 Hg at 2.93 Å and 6 Li at 3.39 Å"}, "lowest_mixture_of_other_formulas": [{"formula": "LiHg2", "space_group": "I4/mmm", "share_of_atoms": 0.5, "formation_energy_eV_per_atom": -0.285, "structure_is_from": "OQMD"}, {"formula": "Li2Bi", "space_group": "P-62m", "share_of_atoms": 0.25, "formation_energy_eV_per_atom": -0.556, "structure_is_by_analogy": true}, {"formula": "Bi", "share_of_atoms": 0.25}], "energy_above_that_mixture_meV_per_atom": 26}, "notes_on_the_results": {"notes": ["No lower state came from starting with parallel spins.", "Its electrons could fill whole bands, but these overlap the next by at least 0.94 eV."], "on_the_method": {"known_error": "On compounds with a large volume per atom in our tests, it missed measured formation enthalpies by 0.06 eV per atom and volumes by 1.7% on average. Its competing phases and elements may have used any of our builds. Put on one zero, their energies agreed within 0.13 meV per atom in nine of ten, but about one magnetic run in fifty ended in another state."}}, "run_times": {"relaxation_and_ground_state": ["The learned potential PET-MAD, first guess at the structure, which DFT may not use (3 atoms): 10 s on 4 vCPUs (Intel Xeon).", "Our DFT code, r²SCAN+rVV10 single point, 4 runs (3 atoms): from 5 s (5×5×5 k-mesh, spin-polarised) to 8 s (432 k-points, spin-polarised, light settings) on 4 vCPUs (Intel Xeon), summing to 25 s.", "Our DFT code, r²SCAN+rVV10 relaxation, 2 runs (3 atoms, 4 steps): 11 s (8×8×8 k-mesh) and 18 s (14×14×14 k-mesh) on 4 vCPUs (Intel Xeon).", "Our DFT code, r²SCAN+rVV10 single point with band energies (3 atoms, 8×8×8 k-mesh, bands at 108 k-points): 12 s on 4 vCPUs (Intel Xeon).", "Our DFT code, r²SCAN+rVV10 single point with density of states (3 atoms, 12×12×12 k-mesh): 15 s on 4 vCPUs (Intel Xeon).", "Our DFT code, r²SCAN+rVV10+SOC single point with density of states (3 atoms, 12×12×12 k-mesh): 11 s on 16 vCPUs (Intel Xeon).", "Together these used 9.0 vCPU-minutes."]}}